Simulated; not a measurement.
{"formula": "VRh3", "space_group": "Pmmn", "property": "orbital make-up of the electronic states", "method": {"name": "r²SCAN, with Löwdin's projections of the states", "program": "our DFT code", "known_error": "In our tests on 61 crystals, our DFT code and VASP agreed within 0.05 eV on a centre and 1 point on a share nine times in ten, but another choice of orbitals often changes a share by 10 to 60% of itself, and typically moves a centre by 0.1 eV, or by 0.3 for an early metal's d and 0.7 for a metal's p."}, "notes": ["Our DFT code projects the states on free atoms' orbitals, made orthogonal by Löwdin's method, and our own script averages over energy, so counts and shares are approximate.", "A shell's centre is the mean energy of the middle 80% of its filled states, over all its element's atoms, and its marks are the means around their 10% and 90% points. Its count includes its share of the bonds, so a formally empty shell has one too.", "Energies are from the Fermi level, and states are counted down to −12 eV, or −17 for V 3d. A shell may have gaps between its marks, so its centre is a mean and needn't be a level. Weight in a distant band can pull a mark far out, and the centre too.", "Densities of states are of both spins, and are converged to about 5%, except beside narrow peaks and in dips. Those at the Fermi level are averaged over about 0.1 eV, so beside a steep edge they take in its tail.", "The rest of the states lies in shells that aren't named, such as most elements' outer s, or in no orbital, as between the atoms. Most metals' empty p shells aren't projected on, so their neighbours' counts and shares take in part of that weight."], "caution": "The crystal's structure or ground state is in some doubt; see the notes after the results.", "structure": {"origin_choice": 2, "cell": {"a": 4.265, "b": 5.396, "c": 4.674}, "sites": [["V", "2a", 0.25, 0.25, 0.1691], ["Rh", "2b", 0.25, 0.75, 0.1631], ["Rh", "4e", 0.25, 0.0028, 0.6714]], "relaxed_in": "r²SCAN", "starting_structure": "a calculated one from the Alexandria database"}, "values": {"filled_shells": {"V 3d": {"electrons_per_atom": 3.8, "centre_eV": -2.14, "lower_mark_eV": -5.1, "upper_mark_eV": -0.4}, "Rh 4d": {"electrons_per_atom": 8.2, "centre_eV": -3.21, "lower_mark_eV": -5.4, "upper_mark_eV": -0.9}}, "states_at_the_fermi_level_per_eV_per_atom": 0.85, "mean_states_per_eV_per_atom_in_ranges_from_the_fermi_level": {"−1.5 to 0 eV": 1.12, "−0.3 to 0 eV": 0.8, "0 to 0.3 eV": 0.91, "0 to 1.5 eV": 1.09}, "shares_at_the_fermi_level_percent": {"Rh 4d": 66, "V 3d": 25, "the rest": 9}, "states_at_the_fermi_level_per_eV_per_atom_of_its_element": {"V 3d": 0.84, "Rh 4d": 0.75}}, "ground_state": {"method": "r²SCAN", "program": "our DFT code", "energy_above_hull_meV_per_atom": 43, "magnetic_order": "none"}, "notes_on_the_results": {"notes": ["Within 1.5 eV of the Fermi level the density of states, per eV and atom and averaged over about 0.1 eV, is highest (1.87) at the upper end of that range. Within 1.5 eV of the Fermi level it is lowest (0.72) at +0.45 eV.", "The remaining notes are on the crystal's structure and ground state.", "The crystal lies 43 meV per atom above another structure of this formula, one from the Materials Project in space group P6_3/mmc.", "Another structure of this formula, a measured one (COD 1523066) in space group Pm-3m, lies 34 meV per atom below the crystal."]}, "run_times": {"this_property": ["Our DFT code, r²SCAN single point with density of states (8 atoms, 448 k-points, 2,688-point k-mesh for the density of states): 35 s on 16 vCPUs (Intel Xeon)."]}}